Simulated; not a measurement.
{"subject": "Segregation of C to the coincidence interface of Mo(110) with TiN(001)", "series": ["Guests at the coincidence interface of Mo(110) with TiN(001), in which the guest changes", "C at the interfaces of Mo (bcc), in which the other material or the faces that meet changes"], "method": "Plane-wave PAW r²SCAN, at a cutoff of 510 eV, with no spin–orbit coupling, zero-point energy or entropy. The periodic cell has 150 sites and one guest for every 0.84 nm² of the interface, 8.2 Å from its images. Its size is fixed, and its second interface, whose atoms are held, is 13.4 Å away across the Mo. The learned potential PET-MAD proposed forms at the interface from 70 starts. r²SCAN relaxed 7 of those forms, mostly the likeliest to be lowest. The perfect crystal, in a cell of 128 sites, was searched likewise. The starts had the guest both on sites and in holes, and an atom that it replaces goes to the perfect crystal. A guest beside a vacancy wasn't tried, and a large one may lie lower there. Nor was it tried on the sites of the TiN or inside that, where it may lie lower. Relaxations ran to 0.015 eV/Å, looser than the program's default, on 5 k-points with a Gaussian smearing of 0.25 eV. Each energy is a single point on 30 k-points, at a smearing of 0.15 eV, with a search for lower electronic states, extrapolated to no smearing. In those the program solves a few k-points and interpolates to the rest, which isn't its default, and the search's trials take a coarser mesh. The other cells' meshes are about as dense. The other methods are such single points on r²SCAN's lowest structures, scaled to their own volume of Mo: PBEsol (480 eV, lengths × 0.9932) and RPBE (480 eV, lengths × 1.008). Neighbours are an element's atoms up to 1.25 times as far as its nearest. A segregation energy is a form's energy less that of the guest's lowest form in the perfect crystal, so a negative one means that the interface binds it. Whether the guest would dissolve or precipitate isn't tested.", "known_errors": "In our tests on 6 cases at interfaces, twice the area moved the lowest segregation energy by 0.04 eV on average (8% of the mean size, and at most 0.11 eV), and the change in the work of separation by 0.07 eV on average (8% of the mean size, and at most 0.18 eV). Harder searches on other potentials found a form over 0.05 eV lower, in the bulk or at the interface, in none of 20 random cases, and on the faces in 4 of 20. None of those tests had a compound wire or SiO2. ", "lab_check": "Too few measurements could be compared to pass or fail our segregation energies at interfaces. Against the only one, a loosely measured enthalpy at Al's interface with Al₂O₃, r²SCAN bound the guest too weakly, by 57% of the measured size.", "clean_interface": {"method": "r²SCAN", "surface_cells_of_wire_and_partner": [12, 10], "angle_between_their_shortest_lattice_vectors_deg": 26.2, "wire_strain_percent": 0, "partner_principal_strains_percent": [-1.9, -4.1], "wire_thickness_A": 13.4, "partner_thickness_A": 8.8, "wire_atoms_in_a_full_layer": 12, "wire_atoms_added_at_the_interface": -2, "wires_outer_layers": [{"atoms": 10, "spacing_from_the_partners_first_layer_A": 2.15}], "pairs_across_the_interface": {"Mo-N": {"shortest_A": 2.19, "within_2.7_A": {"pairs_per_nm2": 11.9, "mean_A": 2.21}}, "Mo-Ti": {"shortest_A": 2.7, "within_3.77_A": {"pairs_per_nm2": 47.5, "mean_A": 2.96}}}, "parted_face": "The faces keep the interface's own arrangement or number of atoms, so they aren't both perfect.", "work_of_adhesion_against_a_perfect_face_J_m2": 2.2, "work_of_parting_one_layer_within_the_wire_J_m2": 5.0, "found_by": "learned potentials' searches over translations and the number of the wire's atoms, with the lowest forms relaxed in r²SCAN. The orientation and termination were chosen, and the interface was kept sharp."}, "in_the_perfect_crystal": [{"form": "interstitial", "r²SCAN": {"nearest_site_of_the_clean_cell_A": 1.58, "guest_to_neighbours_A": {"Mo": [1.94, 1.94, 2.18, 2.18, 2.18, 2.18]}, "guest_Voronoi_volume_A3": 9.2, "largest_move_of_the_host_A": 0.37, "guest_Bader_charge_e": -1.55}}, {"form": "in place of Mo", "r²SCAN": {"site_without_the_guest": {"neighbours": "14 Mo at a mean 2.91 Å", "Voronoi_volume_A3": 15.6}, "guest_off_that_site_A": 1.31, "guest_to_neighbours_A": {"Mo": [2.12, 2.12, 2.12, 2.12, 2.12]}, "guest_Voronoi_volume_A3": 13.0, "largest_move_of_the_host_A": 0.28, "guest_Bader_charge_e": -1.35, "above_the_lowest_eV": 1.39}}], "at_the_interface": [{"form": "interstitial, 1.4 Å from the plane", "such_places_per_nm2": 1.19, "r²SCAN": {"nearest_site_of_the_clean_cell_A": 1.8, "guest_to_neighbours_A": {"Mo": [2.09, 2.09, 2.35, 2.35, 2.41, 2.41], "Ti": [2.19]}, "guest_Voronoi_volume_A3": 10.6, "largest_move_of_the_host_A": 0.29, "guest_Bader_charge_e": -1.59, "segregation_energy_eV": -2.68}}, {"form": "interstitial, 1.6 Å from the plane", "such_places_per_nm2": 1.19, "r²SCAN": {"nearest_site_of_the_clean_cell_A": 2.12, "guest_to_neighbours_A": {"Mo": [2.23, 2.23, 2.32, 2.32, 2.33, 2.33], "Ti": [2.35]}, "guest_Voronoi_volume_A3": 10.6, "largest_move_of_the_host_A": 0.17, "guest_Bader_charge_e": -1.57, "segregation_energy_eV": -2.67}}, {"form": "interstitial, 1.5 Å from the plane", "such_places_per_nm2": 2.37, "r²SCAN": {"nearest_site_of_the_clean_cell_A": 2.02, "guest_to_neighbours_A": {"Mo": [2.16, 2.22, 2.23, 2.3, 2.39, 2.48, 2.49], "Ti": [2.37]}, "guest_Voronoi_volume_A3": 10.5, "largest_move_of_the_host_A": 0.22, "guest_Bader_charge_e": -1.57, "segregation_energy_eV": -2.6}}, {"form": "interstitial, 1.3 Å from the plane", "such_places_per_nm2": 2.37, "r²SCAN": {"nearest_site_of_the_clean_cell_A": 1.78, "guest_to_neighbours_A": {"Mo": [2.06, 2.07, 2.23, 2.34, 2.38], "Ti": [2.2]}, "guest_Voronoi_volume_A3": 10.4, "largest_move_of_the_host_A": 0.28, "guest_Bader_charge_e": -1.57, "segregation_energy_eV": -2.51}}, {"form": "interstitial, 1.1 Å from the plane", "such_places_per_nm2": 2.37, "r²SCAN": {"nearest_site_of_the_clean_cell_A": 1.78, "guest_to_neighbours_A": {"Mo": [2.06, 2.07, 2.1, 2.12, 2.2], "Ti": [2.13]}, "guest_Voronoi_volume_A3": 9.5, "largest_move_of_the_host_A": 0.3, "guest_Bader_charge_e": -1.6, "segregation_energy_eV": -2.32}}, {"form": "interstitial, 1.4 Å from the plane", "such_places_per_nm2": 2.37, "r²SCAN": {"nearest_site_of_the_clean_cell_A": 1.63, "guest_to_neighbours_A": {"Mo": [2.07, 2.14, 2.23, 2.31, 2.37, 2.46], "Ti": [2.27]}, "guest_Voronoi_volume_A3": 10.3, "largest_move_of_the_host_A": 0.53, "guest_Bader_charge_e": -1.57, "segregation_energy_eV": -2.25}}], "lowest_form": {"segregation_energy_eV": {"r²SCAN": -2.68, "RPBE": -2.4}, "agreement": "The methods agree on the sign. In r²SCAN and RPBE the interface binds the guest. They span 0.28 eV, or 10% of the largest."}, "cohesion": {"method": "The cell is parted between its two materials by 13 Å of vacuum, with a dipole correction, and relaxed. The change in the work of separation is the guest's energy on the faces less that in its lowest form at the interface (Rice and Wang's measure), so a positive one strengthens it and a negative one embrittles it. This is ideal brittle parting, with no plasticity, and it matters only as far as the guest gathers there. r²SCAN relaxed 7 of the potential's forms on the faces. Places that would also send a loosely bound Mo atom of the face to the perfect crystal aren't counted. The two materials stay joined at the cell's second interface.", "lab_check": "This sort missed its lab check, of the sign of a guest's effect on adhesion. With the guest in the lowest form that counted on either face, r²SCAN (in some cases r²SCAN+rVV10) had the right sign in 12 of 13 cases where it lowers a measured adhesion, and in 6 of 11 where it raises one (3 of 11 before we found values on oxides' faces unsound, and stopped counting them). With the guest kept on the wire's face those were 9 of 13 and 9 of 11. Most of the measurements are loose, and a bare face can be far more reactive than a real one.", "doubts": ["Some of these results are doubtful; see the notes after them."], "with_the_guest_on_the_face_of_the_wire": {"form": "added, 0.7 Å beneath the outermost plane of the face of Mo, though open to the vacuum", "r²SCAN": {"guest_to_neighbours_A": {"Mo": [2.12, 2.14, 2.16, 2.17, 2.23, 2.4]}, "largest_move_of_the_host_A": 0.3, "guest_Bader_charge_e": -1.47, "change_in_work_function_eV": 0.05, "segregation_energy_eV": -2.3}, "change_in_work_of_separation_eV_per_guest": {"r²SCAN": 0.37, "RPBE": 0.36}, "at_this_coverage": {"r²SCAN": {"J_m2": 0.07, "percent_of_the_clean_work": 2.4}}, "agreement": "The methods agree on the sign. In r²SCAN and RPBE it raises the work of separation of the interface. They span 0.01 eV, or 3% of the largest."}, "with_the_guest_on_the_face_of_the_other_material": {"form": "added, 1.0 Å beyond the outermost plane of the face of TiN", "r²SCAN": {"guest_to_neighbours_A": {"N": [1.36]}, "largest_move_of_the_host_A": 0.31, "guest_Bader_charge_e": -0.41, "change_in_work_function_eV": 0.62, "segregation_energy_eV": 0.83}, "change_in_work_of_separation_eV_per_guest": {"r²SCAN": 3.51, "RPBE": 3.45}, "at_this_coverage": {"r²SCAN": {"J_m2": 0.67, "percent_of_the_clean_work": 22.5}}, "agreement": "The methods agree on the sign. In r²SCAN and RPBE it raises the work of this parting, which isn't the easiest. They span 0.06 eV, or 2% of the largest."}, "notes_on_the_results": {"doubts": ["So its faces are metastable, and the value of a guest that disturbs them is unsure by up to about 1.6 eV."]}}, "structure": {"about": "The lowest form at the interface, relaxed in r²SCAN, in Å, from the guest outwards. The interface is normal to z.", "cell": [[8.186, 0.0, 0.0], [1.819, 10.29, 0.0], [0.0, 0.0, 22.202]], "atoms": "C 0.00 0.00 0.00; Mo 2.06 -0.16 0.27; Mo -2.06 0.16 0.26; Ti 0.00 0.00 2.19; Mo 0.48 -1.24 -1.94; Mo -0.48 1.24 -1.94; Mo 0.19 2.39 0.25; Mo -0.19 -2.39 0.25; N -0.04 2.05 2.43; N 2.03 0.00 2.45; N 0.03 -2.05 2.44; N -2.04 0.00 2.45; Mo 2.32 1.32 -1.98; Mo -2.32 -1.32 -1.98; Ti 2.00 2.08 2.42; Ti -2.00 -2.08 2.42; Ti 2.10 -2.06 2.41; Ti -2.11 2.05 2.41; Mo 3.17 -1.35 -1.89; Mo -3.18 1.35 -1.89; Mo -3.72 -2.09 0.32; Mo 3.73 2.09 0.33; Mo 1.37 0.01 -4.15; Mo -1.38 -0.01 -4.15; Mo -1.34 -3.81 -1.92; Mo 1.33 3.81 -1.92; Mo 1.29 -3.87 -1.96; Mo -1.29 3.87 -1.96; N 0.00 0.00 4.55; Mo -2.45 4.02 0.35; Mo 2.44 -4.02 0.35; Ti 4.09 0.00 2.37; Ti -0.08 4.10 2.45; Ti 0.08 -4.10 2.45; Mo 0.46 2.57 -4.18; Mo -0.47 -2.57 -4.18; Ti 2.03 -0.01 4.56; Ti -2.03 0.00 4.56; Ti 0.03 -2.05 4.57; Ti -0.04 2.05 4.57; Mo 2.18 4.53 0.36; Mo -2.18 -4.54 0.36; N 4.02 2.06 2.48; N -4.03 -2.06 2.48; N 1.96 4.14 2.53; N -1.96 -4.14 2.53; N -2.15 4.09 2.52; N 2.14 -4.09 2.52; Mo 2.27 -2.57 -4.16; Mo -2.28 2.57 -4.16; N 2.00 2.06 4.59; N -2.00 -2.06 4.58; N 2.09 -2.05 4.55; N -2.09 2.05 4.55; Mo 3.19 2.58 -4.14; Mo -3.19 -2.59 -4.14; Mo 4.09 0.00 -4.18; Mo 4.09 3.91 -1.90; Mo -4.09 -3.91 -1.90; N 4.09 0.00 4.52; N -0.09 4.11 4.62; N 0.09 -4.11 4.62; Ti 3.99 4.14 2.49; Ti -4.00 -4.14 2.49; Ti 4.04 2.05 4.57; Ti -4.04 -2.05 4.57; Ti 1.96 4.12 4.63; Ti -1.96 -4.12 4.63; Mo 0.46 -1.29 -6.36; Mo -0.47 1.29 -6.36; Ti 2.14 -4.10 4.61; Ti -2.14 4.10 4.61; Mo 0.46 -5.14 -4.15; Mo -0.46 5.14 -4.15; Ti 0.00 0.00 6.76; Mo 2.29 1.28 -6.39; Mo -2.29 -1.28 -6.38; N 2.04 0.00 6.71; N -2.05 0.00 6.71; N 0.04 -2.05 6.75; N -0.05 2.05 6.75; Mo 3.19 -1.29 -6.38; Mo -3.19 1.29 -6.38; Ti 2.08 -2.05 6.72; Ti -2.08 2.05 6.72; Ti 1.99 2.05 6.77; Ti -1.99 -2.05 6.77; N 4.00 4.12 4.63; N -4.00 -4.12 4.63; Mo 1.36 3.86 -6.37; Mo -1.37 -3.86 -6.37; Mo 1.37 -3.86 -6.37; Mo -1.37 3.86 -6.37; Ti 4.09 0.00 6.70; Ti -0.09 4.10 6.78; Ti 0.08 -4.10 6.78; N 4.04 2.06 6.72; N -4.05 -2.06 6.72; N 1.95 4.11 6.80; N -1.96 -4.11 6.80; N 2.13 -4.12 6.76; N -2.14 4.12 6.76; Mo 5.00 5.14 -4.14; Mo 4.10 3.86 -6.38; Mo -4.10 -3.86 -6.38; Mo 1.37 0.04 -8.57; Mo -1.38 -0.04 -8.58; Ti 3.99 4.11 6.80; Ti -4.00 -4.11 6.80; N 0.00 0.00 8.90; Mo -0.46 -2.55 -8.56; Mo 0.46 2.55 -8.56; Ti 2.01 -0.06 8.89; Ti -2.02 0.06 8.89; Ti 0.01 -2.11 8.99; Ti -0.01 2.11 8.99; N 2.09 -2.06 8.78; N -2.10 2.06 8.78; Mo 2.30 -2.57 -8.64; Mo -2.30 2.58 -8.64; N 2.02 2.01 8.94; N -2.03 -2.00 8.94; Mo 3.18 2.60 -8.62; Mo -3.18 -2.60 -8.62; Mo 4.09 0.00 -8.67; N 4.09 0.00 8.72; N 0.09 -4.11 8.98; N -0.10 4.11 8.98; Ti 4.03 2.01 8.85; Ti -4.04 -2.00 8.85; Ti 2.16 -4.09 8.89; Ti -2.17 4.09 8.89; Ti 1.99 4.15 8.95; Ti -2.00 -4.15 8.95; Mo 2.30 5.14 -8.58; Mo -2.31 -5.14 -8.58; N 4.01 4.09 8.97; N -4.02 -4.09 8.97; Mo 0.50 -1.21 -10.71; Mo -0.51 1.21 -10.71; Mo 5.00 5.14 -8.64; Mo 2.30 1.40 -10.92; Mo -2.30 -1.40 -10.92; Mo 3.15 -1.28 -10.75; Mo -3.16 1.28 -10.75; Mo 1.30 3.85 -10.66; Mo -1.30 -3.85 -10.66; Mo 1.29 -3.85 -10.73; Mo -1.30 3.85 -10.73; Mo 4.08 3.92 -11.02; Mo -4.09 -3.92 -11.02"}, "notes_on_the_results": {"doubts": ["In PBEsol, at the interface, there's no value. Another form or spin state lies over 0.05 eV below r²SCAN's lowest there, in that method."]}, "run_times": ["relaxations with the learned potential PET-MAD, which propose the guest's sites, 4 runs (128 to 150 atoms): 87 to 282 s each on 16 vCPUs (AMD EPYC, Intel Xeon).", "r²SCAN relaxation, 13 runs (128 to 151 atoms): 151 to 915 s each on 8 vCPUs (AMD EPYC, Intel Xeon).", "r²SCAN single point, with a search for lower electronic states, in the DFT code, 8 runs (128 to 151 atoms): 35 to 89 s each on one H200.", "PBEsol stresses of the perfect crystal, for its lattice, in the DFT code (1 atoms): 5 s on 16 vCPUs (AMD EPYC).", "PBEsol single point, with a search for lower electronic states, in the DFT code, 7 runs (129 to 151 atoms): 24 to 35 s each on one H200.", "PBEsol single point, with a search for lower electronic states, in the DFT code (128 atoms): 269 s on 16 vCPUs (AMD EPYC).", "RPBE stresses of the perfect crystal, for its lattice, in the DFT code (1 atoms): 4 s on 16 vCPUs (AMD EPYC).", "RPBE single point, with a search for lower electronic states, in the DFT code, 7 runs (129 to 151 atoms): 23 to 41 s each on one H200.", "RPBE single point, with a search for lower electronic states, in the DFT code (128 atoms): 164 s on 16 vCPUs (AMD EPYC).", "r²SCAN single point, with a search for lower electronic states, in the DFT code, 7 runs (150 to 151 atoms): 604 to 852 s each on 16 vCPUs (AMD EPYC).", "r²SCAN relaxation, 8 runs (150 to 151 atoms): 18 to 44 s each on one H200.", "r²SCAN relaxation, 5 runs (149 to 151 atoms): 22 to 30 s each on one H100.", "r²SCAN single point, with a search for lower electronic states, in the DFT code (151 atoms): 76 s on one H100.", "PBEsol single point, with a search for lower electronic states, in the DFT code (151 atoms): 40 s on one H100.", "RPBE single point, with a search for lower electronic states, in the DFT code (151 atoms): 42 s on one H100."]}